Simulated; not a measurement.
{"formula": "Ru2AlAs", "space_group": "P4/mmm", "property": "plasma frequency and Fermi velocity", "method": {"name": "r²SCAN", "program": "The DFT code and BoltzTraP2 26.3.1", "known_error": "In our tests on 28 metals, its plasma frequencies missed the measured ones by 13% in the median and were mostly too high, most of all in the magnets Fe and FeSn, at 1.7 and 2.6 times the measured."}, "notes": ["BoltzTraP2 interpolated the bands from 855 irreducible k-points. The sums over the Fermi surface are at 300 K, without spin–orbit coupling. The plasma frequency is Drude's, unscreened. All electrons are taken to have one mean free path λ, which isn't calculated. Correlations that make electrons heavier are left out."], "values": {"plasma_frequency_eV": 5.55, "rms_fermi_velocity_1e5_m_per_s": 8.07, "resistivity_times_mean_free_path_1e-16_ohm_m2": 13.5, "lowest_plasma_frequency_eV": 5.4, "highest_plasma_frequency_eV": 5.85, "resistivity_times_mean_free_path_along_best_axis_1e-16_ohm_m2": 12.9, "resistivity_times_mean_free_path_along_worst_axis_1e-16_ohm_m2": 13.9}, "structure": {"cell": {"a": 4.223, "c": 3.023}, "sites": [["Ru", "2e", 0, 0.5, 0.5], ["Al", "1a", 0, 0, 0], ["As", "1c", 0.5, 0.5, 0]], "relaxed_in": "r²SCAN", "starting_structure": "a calculated one from the Alexandria database"}, "ground_state": {"method": "r²SCAN", "program": "dft", "energy_above_hull_meV_per_atom": 123, "magnetic_order": "none"}, "notes_on_the_results": {"notes": ["The plasma frequency is 5.40 eV in the ab plane and 5.85 along c, with a root mean square of 5.55. On their own k-mesh, these sums have 0.24 states per eV and atom at the Fermi level.", "The resistivity times λ is 13.9 × 10⁻¹⁶ Ω m² in the ab plane and 12.9 along c, with a harmonic mean of 13.5."]}, "run_times": {"this_property": ["r²SCAN single point with band energies, 5 runs (4 atoms, 784 k-points): from 5 s (bands at 135 k-points) to 13 s (bands at 320 k-points) on 4 vCPUs (AMD EPYC), summing to 40 s.", "BoltzTraP2, band interpolation and Boltzmann transport, 3 runs (4 atoms, 4 bands): from 9 s (135 irreducible k-points) to 16 s (855 irreducible k-points) on 4 vCPUs (AMD EPYC), summing to 34 s.", "Together these used 4.9 vCPU-minutes."]}}